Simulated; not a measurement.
{"formula": "Ba2MgBi2", "space_group": "Cmc2_1", "property": "point defect", "of": {"defect": "Ba on Mg's site"}, "method": {"name": "HSE06 supercell at one k-point, with the atoms held where r²SCAN+rVV10 left them after a search in PBEsol, and corrected for its size", "program": "VASP 6.6.1, with our DFT code for the band gap and the permittivities, and pydefect 0.10.1 for the correction"}, "notes": ["Charges from +2 to −2 were calculated, in a supercell of 50 atoms whose images lie 12.9 Å apart. There, at one mean-value k-point, away from Γ, VASP relaxed 15 defect structures with PBEsol, and then, with r²SCAN+rVV10, the best at each charge that the defect held. A relaxation stops, often at its first step in the second functional, once it is predicted to gain under 4 meV more in the first or 8 meV in the second, and that gain is counted. One that runs out of steps may have up to 50 meV left. The size correction (after Kumagai and Oba) uses a static permittivity of 16.1 to 16.4 by axis.", "An electron that might trap itself beside it wasn't sought. Only the nearest neighbours are listed, so longer bonds may be left out.", "The remaining notes are on the crystal's structure and ground state.", "The ground state's two gaps alone don't show whether spin–orbit coupling has inverted the bands.", "Without spin–orbit coupling, the gap in r²SCAN+rVV10 of a compound of Pb, Bi or Po can be far wider than the real one, as it is in PbTe and Bi₂Te₃.", "With spin–orbit coupling a gap in r²SCAN+rVV10 is usually too narrow, unless the bands are inverted, so it needn't be nearer the real one than the gap without."], "caution": "Some of these results are doubtful; see the notes after them.", "structure": {"cell": {"a": 4.996, "b": 18.659, "c": 8.538}, "sites": [["Ba", "4a", 0, 0.0325, 0], ["Ba", "4a", 0, 0.205, 0.3254], ["Mg", "4a", 0, 0.4076, 0.148], ["Bi", "4a", 0, 0.1686, 0.7278], ["Bi", "4a", 0, 0.4372, 0.7929]], "relaxed_in": "r²SCAN+rVV10", "starting_structure": "a calculated one from the Open Quantum Materials Database"}, "values": {"host_band_gap_eV": 0.95, "stable_charges": [0], "transition_levels": []}, "ground_state": {"method": "r²SCAN+rVV10", "program": "our DFT code", "energy_above_hull_meV_per_atom": 0, "magnetic_order": "none"}, "notes_on_the_results": {"notes": ["VASP then ran HSE06 on one of the defect's structures and on the perfect cell, with the atoms held. Those are the states that were stable in r²SCAN or might become so, and the hybrid hasn't tested any other charge. The valence-band top is the perfect cell's highest level, moved by r²SCAN's step from its k-point to the true top, and the gap of 1.0 eV is HSE06's by our DFT code. These values leave out spin–orbit coupling, which narrows the ground state's gap by 0.42 eV.", "The defect is neutral at every Fermi level, with no level found in the gap. No positive state was found to be stable in the gap. No negative state was found to be stable in the gap.", "Counting from the valence-band top, the study from r²SCAN+rVV10's energies, in the same gap, has no level in the gap.", "At a charge of 0, it has 4 Bi at 3.29 to 3.39 Å and 2 Ba at 3.74 Å, where Mg had 4 Bi at 2.95 to 3.15 Å and 2 Ba at 3.64 Å.", "Another form of this crystal is 3 meV per atom lower, so this one may be unstable to a distortion that this supercell can't hold."], "on_the_method": {"known_error": "This sort of defect wasn't checked systematically, but donors' levels deeper than 0.1 eV were 0.3 eV from measured ones on average, and anion vacancies' 0.5 eV."}}, "run_times": {"this_property": ["Our DFT code, r²SCAN single point, 2 runs (10 atoms): 17 s (24 k-points) and 34 s (144 k-points) on 4 vCPUs (AMD EPYC).", "Our DFT code, r²SCAN single point with band energies (10 atoms, 60 k-points, bands at 102 k-points): 25 s on 16 vCPUs (AMD EPYC).", "Our DFT code, r²SCAN single point with band energies (10 atoms, 60 k-points, bands at 11 k-points): 23 s on 4 vCPUs (AMD EPYC).", "Our DFT code, HSE06 single point with band energies (10 atoms, 48 k-points, bands at 2 k-points): 2.0 min on 32 vCPUs (AMD EPYC).", "Our DFT code, r²SCAN single point with band energies (10 atoms, 48 k-points, bands at 4 k-points): 14 s on 4 vCPUs (Intel Xeon).", "Our DFT code, r²SCAN DFPT Γ-point phonons, permittivity and Born charges with their ground state (10 atoms, 60 k-points, 540-point k-mesh for the density and further k-points of its own for the field's response): 3.2 min on 16 vCPUs (AMD EPYC).", "pydefect, finite-size charge corrections, 12 runs: 2 to 3 s each on 4 vCPUs, summing to 28 s.", "Its runs, timed or not, include those on the perfect crystal, and the semilocal search for the defect's structures."]}}